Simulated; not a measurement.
{"formula": "VMn2Ir", "space_group": "Fm-3m", "property": "plasma frequency and Fermi velocity", "method": {"name": "r²SCAN", "program": "The DFT code and BoltzTraP2 26.3.1", "known_error": "In our tests on 28 metals, its plasma frequencies missed the measured ones by 13% in the median and were mostly too high, most of all in the magnets Fe and FeSn, at 1.7 and 2.6 times the measured."}, "notes": ["BoltzTraP2 interpolated the bands from 752 irreducible k-points. The sums over the Fermi surface are at 300 K, without spin–orbit coupling. The plasma frequency is Drude's, unscreened. All electrons are taken to have one mean free path λ, which isn't calculated. Correlations that make electrons heavier are left out.", "These are the figures of the magnetic order that is given, and can change much with that order.", "The remaining notes are on the crystal's structure and ground state.", "r²SCAN can give a metal moments that are too large, or that the real one lacks, and can choose the wrong order.", "r²SCAN's large moments on Mn made several metals' volumes over 5% too large in our tests."], "structure": {"cell": {"a": 6.038}, "sites": [["V", "4a", 0, 0, 0], ["Mn", "8c", 0.25, 0.25, 0.25], ["Ir", "4b", 0.5, 0.5, 0.5]], "relaxed_in": "r²SCAN", "starting_structure": "a calculated one from the Alexandria database"}, "values": {"plasma_frequency_eV": 3.0, "rms_fermi_velocity_1e5_m_per_s": 2.87, "resistivity_times_mean_free_path_1e-16_ohm_m2": 17.7, "spin_polarisation_of_current_percent": 10}, "ground_state": {"method": "r²SCAN", "program": "dft", "energy_above_hull_meV_per_atom": 0, "magnetic_order": "ferrimagnetic"}, "notes_on_the_results": {"notes": ["The mean plasma frequency is 2.22 eV for the majority spin and 2.01 eV for the minority spin, which add in squares. In these sums the two spins have 0.43 and 0.14 states per eV and atom, with root-mean-square velocities of 2.46 and 3.86 × 10⁵ m/s. With one relaxation time, the current's spin polarisation is 10%, in favour of the majority spin."]}, "run_times": {"this_property": ["r²SCAN single point with band energies, 6 runs (4 atoms, 16×16×16 k-mesh, spin-polarised): from 17 s to 24 s (both of those: bands at 320 k-points) on 4 vCPUs (Intel Xeon), summing to 2.1 min.", "r²SCAN single point with band energies (4 atoms, 16×16×16 k-mesh, bands at 752 k-points, spin-polarised): 11 s on 16 vCPUs (AMD EPYC).", "BoltzTraP2, band interpolation and Boltzmann transport, 4 runs (4 atoms, 8 bands): from 7 s (56 irreducible k-points) to 13 s (752 irreducible k-points) on 4 vCPUs (AMD EPYC), summing to 35 s.", "Together these used 14 vCPU-minutes."]}}